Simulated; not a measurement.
{"formula": "RbInW2O8", "space_group": "P-3m1", "property": "refractive index and optical absorption", "method": {"name": "r²SCAN by independent particles, moved to HSE06's gap, without excitons, local fields, phonons or spin–orbit coupling", "program": "dft", "known_error": "In our tests on 54 crystals with direct gaps over 1.2 eV, it missed the refractive index measured below the gap by 3% on average, while Abbe numbers were about a quarter too high, and absorption near the edge was often only half the measured."}, "notes": ["If p, d or f levels of W form a band edge, spin–orbit coupling mixes them, which can brighten a weak or forbidden transition, though not one that parity forbids.", "The onsets share the error of HSE06's gap. In our tests on 35 oxides of early transition metals to which it gave over 4 eV, HSE06's gap was always wider than the measured one, mostly an edge of absorption, by 1.0 eV on average.", "The remaining notes are on the crystal's structure and ground state.", "A real form can lie above another if it is made at high pressure or temperature. DFT can also misrank two forms, as r²SCAN puts rutile above anatase, and hcp Co above bcc.", "In a wide-gap oxide of Ti, V, Nb, Ta, Mo or W, the gap in r²SCAN is typically 0 to 15% below the measured edge of absorption, by our tests."], "caution": "The crystal's structure or ground state is in some doubt; see the notes after the results.", "values": {"refractive_index_at_long_wavelengths": 1.73, "electronic_permittivity": 3.0, "refractive_index_at_589_nm": 1.76, "refractive_index_at_589_nm_by_polarisation": {"across c": 1.74, "along c": 1.79}, "birefringence_at_long_wavelengths": 0.041, "birefringence_at_589_nm": 0.043, "abbe_number": 41, "onset_of_direct_absorption_at_1_per_μm_eV": 6.42, "onset_above_band_gap_eV": 0.09, "onset_of_direct_absorption_at_10_per_μm_eV": 6.6, "direct_absorption_at_589_nm_per_μm": 0, "efficiency_of_an_ideal_solar_cell_0.5_μm_thick_by_direct_absorption_percent": 0.0}, "structure": {"cell": {"a": 5.875, "c": 7.584}, "sites": [["Rb", "1a", 0, 0, 0], ["In", "1b", 0, 0, 0.5], ["W", "2d", "1/3", "2/3", 0.2564], ["O", "2d", "1/3", "2/3", 0.0274], ["O", "6i", 0.1664, 0.8336, 0.3298]], "relaxed_in": "r²SCAN", "starting_structure": "a calculated one from the Materials Project"}, "ground_state": {"method": "r²SCAN", "program": "dft", "energy_above_hull_meV_per_atom": 18, "magnetic_order": "none"}, "notes_on_the_results": {"notes": ["Every transition is moved up by 1.10 eV, which makes the least direct gap 6.35 eV, as in HSE06. The band gap in HSE06 is 6.33 eV, and without phonons nothing is absorbed between the two.", "The transition across r²SCAN's least direct gap, at M, is forbidden or nearly so: its Kane energy 2|p|²/m is under 0.01 eV. The first transition at that point whose mean Kane energy is 1 eV or more lies 0.46 eV higher.", "The polarisations' onsets lie close together: their spread, from where one reaches 1 per μm to where all do, is 0.03 eV.", "Up to 13 eV, the mean ε₂, smoothed, has peaks of 5.4 at 7.3 eV, 4.2 at 9.7 eV, 4.0 at 10.4 eV and 3.7 at 11.2 eV.", "The remaining notes are on the crystal's structure and ground state.", "Another structure of this formula, one built by analogy with a form of RbGdW₂O₈, in space group C2/c, lies 17 meV per atom below the crystal."]}, "run_times": {"this_property": ["HSE06 single point with band energies (12 atoms, 36 k-points, bands at 4 k-points): 20 s on 16 vCPUs (AMD EPYC).", "r²SCAN single point with independent-particle optics, 2 runs (12 atoms, 100 k-points): 12 s (1 k-point for the optics, 37 empty bands) and 5.4 min (55 empty bands) on 4 vCPUs (AMD EPYC).", "Together these used 28 vCPU-minutes."]}}